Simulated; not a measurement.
{"formula": "UCu2Ge2", "space_group": "I4/mmm", "property": "orbital make-up of the electronic states", "method": {"name": "r²SCAN, with Löwdin's projections of the states", "program": "our DFT code", "known_error": "In our tests on 61 crystals, our DFT code and VASP agreed within 0.05 eV on a centre and 1 point on a share nine times in ten, but another choice of orbitals often changes a share by 10 to 60% of itself, and typically moves a centre by 0.1 eV, or by 0.3 for an early metal's d and 0.7 for a metal's p."}, "notes": ["Our DFT code projects the states on free atoms' orbitals, made orthogonal by Löwdin's method, and our own script averages over energy, so counts and shares are approximate.", "A shell's centre is the mean energy of the middle 80% of its filled states, over all its element's atoms, and its marks are the means around their 10% and 90% points. Its count includes its share of the bonds, so a formally empty shell has one too.", "Energies are from the Fermi level, and states are counted down to −12 eV, or −17 for U 6d, Ge 4s and Ge 4p. A shell may have gaps between its marks, so its centre is a mean and needn't be a level. Weight in a distant band can pull a mark far out, and the centre too.", "In reality the 5f states of U are much changed by spin–orbit coupling and by correlation, which are left out, so their figures are only a rough guide.", "Densities of states are of both spins, and are converged to about 5%, except beside narrow peaks and in dips. Those at the Fermi level are averaged over about 0.1 eV, so beside a steep edge they take in its tail.", "The rest of the states lies in shells that aren't named, such as most elements' outer s, or in no orbital, as between the atoms. Most metals' empty p shells aren't projected on, so their neighbours' counts and shares take in part of that weight.", "The d shell of U is wide enough to take in part of the neighbours' states, so its weight in the filled states and at the Fermi level can be too high.", "The remaining notes are on the crystal's structure and ground state.", "A partly filled 5f shell has several states in r²SCAN, and a calculation can end in one that is up to 0.1 eV per atom above the lowest, with another gap and another ranking of the magnetic orders. In our tests, r²SCAN's volumes for metals with moments on uranium ran from 4% too small to 7% too large.", "DFT can miss strong correlation in the 5f bands of uranium, so the real states at the Fermi level may be quite different.", "r²SCAN can give a metal moments that are too large, or that the real one lacks, and can choose the wrong order."], "caution": "The crystal's structure or ground state is in some doubt; see the notes after the results.", "values": {"filled_shells": {"U 6d": {"electrons_per_atom": 2.7, "centre_eV": -3.27, "lower_mark_eV": -9.3, "upper_mark_eV": -0.7}, "U 5f": {"electrons_per_atom": 3.0, "centre_eV": -0.54, "lower_mark_eV": -2.0, "upper_mark_eV": -0.2}, "Cu 3d": {"electrons_per_atom": 9.7, "centre_eV": -3.64, "lower_mark_eV": -4.6, "upper_mark_eV": -2.4}, "Ge 4s": {"electrons_per_atom": 1.3, "centre_eV": -9.33, "lower_mark_eV": -11.0, "upper_mark_eV": -3.9}, "Ge 4p": {"electrons_per_atom": 3.1, "centre_eV": -3.51, "lower_mark_eV": -6.6, "upper_mark_eV": -1.1}}, "states_at_the_fermi_level_per_eV_per_atom": 0.37, "mean_states_per_eV_per_atom_in_ranges_from_the_fermi_level": {"−1.5 to 0 eV": 0.72, "−0.3 to 0 eV": 0.59, "0 to 0.3 eV": 0.29, "0 to 1.5 eV": 0.67}, "shares_at_the_fermi_level_percent": {"U 5f": 51, "Ge 4p": 19, "U 6d": 17, "Cu 3d": 7, "Ge 4s": 2, "the rest": 4}, "states_at_the_fermi_level_per_eV_per_atom_of_its_element": {"U 6d": 0.31, "U 5f": 0.95, "Cu 3d": 0.066, "Ge 4s": 0.014, "Ge 4p": 0.18}}, "structure": {"cell": {"a": 4.085, "c": 10.253}, "sites": [["U", "2a", 0, 0, 0], ["Cu", "4d", 0, 0.5, 0.25], ["Ge", "4e", 0, 0, 0.3785]], "relaxed_in": "r²SCAN", "starting_structure": "a calculated one from the Materials Project"}, "ground_state": {"method": "r²SCAN", "program": "our DFT code", "energy_above_hull_meV_per_atom": 0, "magnetic_order": "antiferromagnetic"}, "notes_on_the_results": {"notes": ["Within 1.5 eV of the Fermi level the density of states, per eV and atom and averaged over about 0.1 eV, is highest (1.42) at the upper end of that range. Within 1.5 eV of the Fermi level it is lowest (0.27) at +0.20 eV.", "The remaining notes are on the crystal's structure and ground state.", "The ground state's moments on uranium are the spins alone, without the orbital moments that spin–orbit coupling brings. The real moments on uranium, and their order, may be quite different, and in many such metals they vanish.", "In its magnetic order, a distortion strains the crystal by up to 1.2% and shifts atoms by up to 0.01 Å, which is averaged out in the structure that is given."]}, "run_times": {"this_property": ["Our DFT code, r²SCAN single point with density of states (20 atoms, 147 k-points, 1,014-point k-mesh for the density of states, spin-polarised): 2.7 min on 16 vCPUs (AMD EPYC)."]}}